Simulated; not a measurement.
{"material": "amorphous SiO₂/largely crystalline HfO₂ with an oxide layer of 75% Ti and 25% Li", "family": "dipole layers between amorphous silica and largely crystalline hafnia", "design": {"dopant": "Li", "codopant": "Ti", "share": 75}, "added_cations_1e14_per_cm2": {"Li": 1.81, "Ti": 5.44}, "method": "Learned potentials made this structure. NEP89 quenched the two films, and PET-MAD relaxed them, and then, with every mass set to 25 u, melted the middle of the stack at 5000 K, held it at 3200 K for 4.5 ps, cooled it to 1400 K in 9 ps and then to 100 K, and relaxed it. r²SCAN at 500 eV (PAW, Γ point, dipole correction) then relaxed it for up to 12 steps, towards 0.12 eV/Å. Atoms tagged 0 stayed where the potentials put them, and those tagged 2 moved as one body. The undoped stacks' and crystalline oxides' values were calculated beforehand in the DFT code, with the same PAW files. A threshold shift is the vacuum step of a blank, which is the same stack with a layer of HfO₂, less this stack's.", "check_against_measurements": "This method missed its check: for six elements, differences between mean shifts were 0.32 V off, where 0.25 was allowed and predicting no change gives 0.44. That supports a large change's direction, and not its size. The other quantities are unchecked. No measured shift was compared for Li. Measured with Ti alone, in other stacks: about +0.25 V for 1 nm of its oxide (Maeng et al., Applied Physics Letters 96, 082905, 2010).", "limits": "There is no silicon channel, gate metal or fixed charge, and the layer was put at the interface by hand. The potentials have no explicit long-range electrostatics. PET-MAD's energies favour large dipoles more than r²SCAN's do, so it probably exaggerates differences between layers. The slab's free faces can set its gap. The melt's height is fixed by an assumed volume for each oxide, which the added thickness mostly repeats.", "note": "This is one small glass. Its step scatters from glass to glass by 0.6 to 1.2 V, depending on the layer, so only the mean of many is a prediction. A state's shares are as the DFT code divides it among the atoms, and another division would give other shares.", "zero_of_the_shifts": "The blank only adds HfO₂ to HfO₂, which should shift nothing, yet its vacuum step lies 0.26 ± 0.05 V from that of the stack with no layer, for an unknown cause. So the zero of these shifts is unsure by about that much, and those from the blank were mostly more negative than the measured ones.", "threshold_shift_of_all_cells_V": {"mean": -0.454, "standard_error": 0.077, "cells": 128, "mean_from_the_stack_with_no_layer": -0.189}, "r2SCAN": {"vacuum_step_hafnia_less_silica_eV": -1.111, "slab_gap_eV": 3.242, "highest_filled_state_shares": {"Si": 0.0, "O": 0.95, "Hf": 0.05, "Ti": 0.01, "Li": 0.0}, "lowest_empty_state_shares": {"Si": 0.01, "O": 0.22, "Hf": 0.03, "Ti": 0.74, "Li": 0.0}, "threshold_shift_V": -0.137, "largest_force_left_eV_per_angstrom": 0.111, "dopants": {"Li": {"effective_coordination_number": 3.94, "oxygen_bond_angstrom": 1.96, "share_of_its_oxygens_on_Si": 0.88, "share_of_its_oxygens_on_Hf": 0.0}, "Ti": {"effective_coordination_number": 4.28, "oxygen_bond_angstrom": 1.858, "share_of_its_oxygens_on_Si": 0.54, "share_of_its_oxygens_on_Hf": 0.38}}, "Si_O_Si_bridges": 41, "oxygens_on_one_Si": 14, "O_O_bonds": 0}, "structure_from_the_learned_potentials": {"cell_angstrom": [10.5, 10.5, 28.0], "elements": "Si O O O O O O Si O Si O O Si O Si Si O O O O O O O Si O Si Si Si O Si O O Si O Si O O O Si Si O O O O O O Si Si O O O O O O Si Si O O O O O Si Si O O O O Si O Si O Si Hf O O Hf O O Hf Hf Hf O O Hf O O Hf O O O O O O Hf Hf O O Hf O O O O O O O O Hf O O Hf O O Hf Hf O O Hf O O O O O O Hf O Hf O O O Hf O O O Hf Hf Hf Hf O O O O O Hf Hf O Ti Ti Li O O O O O O O Ti Li Ti O O O O Ti Ti O", "tags": "111010101010111010011001010101100011111010010110000111001101001101000001211112221112221121212212111211121112221221221211222121111212212121212222111111111111111111111", "positions_angstrom": [[5.168, 3.611, 13.024], [3.666, 9.332, 12.499], [10.11, 3.883, 11.493], [4.388, 4.452, 6.041], [2.099, 6.706, 11.794], [7.135, 4.186, 5.974], [1.593, 9.977, 13.825], [8.097, 5.47, 6.35], [7.791, 2.055, 11.919], [2.338, 1.19, 5.786], [6.317, 1.406, 9.777], [5.652, 2.505, 7.419], [5.178, 7.242, 9.541], [6.598, 6.488, 9.971], [8.895, 7.318, 13.372], [0.326, 8.301, 8.411], [8.047, 10.212, 10.562], [5.387, 7.601, 8.019], [7.51, 8.94, 6.952], [5.987, 10.468, 12.039], [2.218, 3.696, 11.44], [2.685, 3.723, 7.754], [7.8, 0.941, 7.543], [0.85, 3.957, 10.48], [9.202, 10.196, 5.397], [7.055, 0.848, 11.125], [0.176, 9.542, 5.728], [2.183, 6.675, 10.151], [9.549, 5.746, 5.649], [3.167, 2.349, 11.25], [9.071, 8.292, 12.095], [5.148, 8.707, 5.757], [6.307, 1.23, 8.19], [0.181, 9.492, 7.343], [2.953, 0.12, 13.217], [5.629, 2.824, 14.398], [9.71, 8.586, 9.549], [3.778, 6.441, 9.792], [7.314, 5.205, 9.123], [5.132, 10.328, 6.014], [6.564, 5.455, 17.417], [1.743, 5.409, 5.814], [5.978, 4.854, 8.255], [1.212, 5.399, 9.801], [0.517, 6.892, 7.62], [3.318, 1.951, 9.676], [5.08, 1.45, 15.202], [0.481, 6.482, 6.046], [0.49, 7.967, 5.261], [2.345, 2.781, 5.328], [3.814, 0.568, 5.468], [5.092, 8.641, 10.35], [1.668, 8.046, 9.413], [6.435, 4.368, 12.45], [2.765, 4.144, 6.183], [6.256, 7.944, 6.688], [7.886, 4.317, 10.304], [5.678, 7.731, 12.666], [8.501, 5.274, 7.925], [4.621, 2.593, 11.874], [6.557, 0.323, 5.351], [7.849, 10.387, 6.282], [5.164, 9.077, 11.893], [10.425, 10.456, 11.569], [1.267, 0.123, 5.156], [0.919, 2.774, 9.354], [5.297, 0.058, 7.639], [2.272, 2.344, 8.499], [1.971, 1.234, 7.369], [5.749, 4.013, 6.865], [7.004, 6.656, 6.07], [9.376, 9.391, 10.939], [10.189, 2.156, 22.409], [4.902, 0.845, 18.83], [7.49, 3.936, 19.242], [1.431, 5.452, 18.582], [8.598, 3.6, 14.296], [3.792, 3.905, 22.835], [2.349, 7.403, 21.314], [4.94, 5.653, 22.401], [3.319, 2.093, 18.232], [8.844, 5.057, 16.431], [1.62, 7.855, 16.647], [10.188, 5.655, 22.417], [6.189, 5.654, 20.816], [6.231, 0.403, 22.783], [0.231, 2.093, 18.562], [2.231, 3.741, 19.227], [9.04, 7.406, 22.844], [5.977, 5.594, 14.795], [9.043, 0.412, 22.843], [10.219, 0.069, 18.691], [9.041, 3.904, 22.839], [4.938, 9.15, 22.407], [8.615, 9.204, 18.406], [0.939, 9.148, 20.832], [8.387, 5.921, 12.817], [10.274, 3.476, 15.514], [4.804, 8.05, 15.567], [0.982, 3.907, 22.782], [4.899, 7.422, 18.742], [0.907, 5.193, 16.61], [10.162, 4.422, 18.828], [3.467, 9.152, 21.02], [7.716, 8.017, 14.446], [2.133, 0.627, 19.185], [3.595, 7.53, 17.063], [8.719, 2.156, 21.02], [0.983, 0.405, 22.782], [7.605, 7.405, 21.31], [9.053, 9.7, 16.516], [3.791, 7.403, 22.834], [10.19, 9.154, 22.419], [5.22, 5.415, 18.815], [8.718, 9.157, 21.032], [3.463, 5.654, 21.018], [7.175, 4.2, 15.65], [0.946, 2.154, 20.826], [4.829, 3.431, 18.796], [6.797, 2.663, 16.794], [0.937, 5.658, 20.83], [3.47, 2.152, 21.025], [6.232, 3.91, 22.782], [6.485, 2.16, 18.647], [3.792, 0.401, 22.838], [5.394, 9.403, 18.8], [1.574, 2.32, 17.172], [6.308, 0.397, 15.27], [2.125, 7.334, 19.228], [7.606, 0.406, 21.315], [3.434, 9.313, 17.914], [8.717, 5.656, 21.029], [6.231, 7.4, 22.778], [8.491, 5.508, 18.385], [7.602, 3.906, 21.31], [1.297, 9.141, 18.599], [4.938, 2.153, 22.414], [7.802, 7.316, 19.199], [6.192, 2.16, 20.831], [6.737, 9.157, 17.423], [0.982, 7.406, 22.792], [6.192, 9.149, 20.825], [2.354, 3.903, 21.309], [2.355, 0.402, 21.311], [9.54, 2.426, 17.023], [2.321, 5.375, 13.164], [8.312, 3.865, 12.11], [2.121, 8.166, 13.064], [3.964, 0.818, 14.198], [3.9, 4.553, 13.379], [2.543, 6.756, 14.408], [3.457, 5.59, 17.707], [0.333, 2.04, 14.16], [4.239, 1.856, 16.49], [7.485, 0.383, 19.224], [0.028, 0.481, 13.385], [6.748, 6.149, 11.861], [5.933, 7.288, 14.465], [2.457, 1.156, 12.068], [10.209, 7.359, 14.318], [8.925, 10.464, 14.014], [10.173, 7.901, 18.408], [0.978, 6.595, 15.391], [7.815, 9.829, 15.314], [0.917, 4.856, 14.138]]}, "structure_after_r2SCAN": {"cell_angstrom": [10.5, 10.5, 28.0], "elements": "Si O O O O O O Si O Si O O Si O Si Si O O O O O O O Si O Si Si Si O Si O O Si O Si O O O Si Si O O O O O O Si Si O O O O O O Si Si O O O O O Si Si O O O O Si O Si O Si Hf O O Hf O O Hf Hf Hf O O Hf O O Hf O O O O O O Hf Hf O O Hf O O O O O O O O Hf O O Hf O O Hf Hf O O Hf O O O O O O Hf O Hf O O O Hf O O O Hf Hf Hf Hf O O O O O Hf Hf O Ti Ti Li O O O O O O O Ti Li Ti O O O O Ti Ti O", "tags": "111010101010111010011001010101100011111010010110000111001101001101000001211112221112221121212212111211121112221221221211222121111212212121212222111111111111111111111", "positions_angstrom": [[5.322, 3.59, 12.952], [3.792, 9.268, 12.506], [10.208, 3.879, 11.489], [4.388, 4.452, 6.041], [2.158, 6.706, 11.753], [7.135, 4.186, 5.974], [1.73, 9.959, 13.788], [8.097, 5.47, 6.35], [7.848, 2.057, 11.887], [2.338, 1.19, 5.786], [6.351, 1.392, 9.773], [5.652, 2.505, 7.419], [5.211, 7.24, 9.538], [6.631, 6.488, 9.946], [9.114, 7.304, 13.339], [0.326, 8.301, 8.411], [8.132, 10.23, 10.555], [5.387, 7.601, 8.019], [7.51, 8.94, 6.952], [6.069, 10.461, 12.021], [2.328, 3.685, 11.397], [2.685, 3.723, 7.754], [7.8, 0.941, 7.543], [0.932, 3.955, 10.472], [9.202, 10.196, 5.397], [7.119, 0.847, 11.105], [0.176, 9.542, 5.728], [2.22, 6.681, 10.116], [9.549, 5.746, 5.649], [3.293, 2.343, 11.201], [9.158, 8.277, 12.057], [5.148, 8.707, 5.757], [6.307, 1.23, 8.19], [0.181, 9.492, 7.343], [3.097, 0.088, 13.184], [5.861, 2.757, 14.264], [9.712, 8.557, 9.536], [3.812, 6.437, 9.769], [7.331, 5.189, 9.121], [5.132, 10.328, 6.014], [6.971, 5.331, 17.321], [1.743, 5.409, 5.814], [5.978, 4.854, 8.255], [1.268, 5.39, 9.774], [0.517, 6.892, 7.62], [3.368, 1.951, 9.624], [5.337, 1.376, 15.061], [0.481, 6.482, 6.046], [0.49, 7.967, 5.261], [2.345, 2.781, 5.328], [3.814, 0.568, 5.468], [5.139, 8.647, 10.328], [1.686, 8.049, 9.391], [6.567, 4.429, 12.446], [2.765, 4.144, 6.183], [6.256, 7.944, 6.688], [7.947, 4.332, 10.296], [5.899, 7.717, 12.58], [8.501, 5.274, 7.925], [4.768, 2.622, 11.767], [6.557, 0.323, 5.351], [7.849, 10.387, 6.282], [5.28, 9.053, 11.872], [10.554, 10.411, 11.505], [1.267, 0.123, 5.156], [0.938, 2.759, 9.363], [5.297, 0.058, 7.639], [2.272, 2.344, 8.499], [1.971, 1.234, 7.369], [5.749, 4.013, 6.865], [7.004, 6.656, 6.07], [9.446, 9.389, 10.919], [10.681, 2.06, 22.214], [5.371, 0.755, 18.646], [8.017, 3.785, 19.059], [1.867, 5.392, 18.423], [8.799, 3.547, 14.128], [4.283, 3.809, 22.64], [2.841, 7.307, 21.119], [5.432, 5.557, 22.207], [3.755, 2.018, 18.134], [9.171, 4.979, 16.221], [2.031, 7.895, 16.505], [10.679, 5.559, 22.222], [6.681, 5.558, 20.622], [6.723, 0.307, 22.588], [0.619, 2.042, 18.376], [2.709, 3.699, 19.056], [9.532, 7.31, 22.649], [6.084, 5.564, 14.833], [9.535, 0.316, 22.649], [10.685, -0.024, 18.506], [9.532, 3.808, 22.644], [5.43, 9.054, 22.212], [9.132, 9.102, 18.215], [1.431, 9.052, 20.637], [8.549, 5.908, 12.847], [10.52, 3.475, 15.333], [5.115, 8.114, 15.392], [1.474, 3.811, 22.587], [5.377, 7.358, 18.497], [1.249, 5.225, 16.477], [10.61, 4.325, 18.642], [3.959, 9.056, 20.825], [7.974, 7.963, 14.442], [2.619, 0.502, 19.033], [3.996, 7.47, 16.904], [9.21, 2.06, 20.825], [1.475, 0.309, 22.587], [8.096, 7.309, 21.115], [9.525, 9.518, 16.322], [4.283, 7.307, 22.639], [10.682, 9.058, 22.224], [5.585, 5.337, 18.677], [9.21, 9.061, 20.838], [3.955, 5.558, 20.824], [7.402, 4.169, 15.504], [1.438, 2.058, 20.631], [5.302, 3.349, 18.663], [7.196, 2.588, 16.604], [1.429, 5.562, 20.635], [3.962, 2.056, 20.83], [6.724, 3.814, 22.587], [6.953, 2.074, 18.459], [4.284, 0.305, 22.643], [5.879, 9.332, 18.609], [2.0, 2.233, 17.075], [6.535, 0.309, 15.135], [2.638, 7.26, 19.031], [8.097, 0.31, 21.121], [3.917, 9.252, 17.753], [9.208, 5.56, 20.834], [6.723, 7.304, 22.583], [8.92, 5.403, 18.204], [8.094, 3.81, 21.115], [1.784, 9.08, 18.423], [5.43, 2.057, 22.22], [8.253, 7.232, 18.997], [6.684, 2.064, 20.637], [7.211, 9.125, 17.169], [1.473, 7.31, 22.597], [6.684, 9.053, 20.63], [2.845, 3.807, 21.114], [2.846, 0.306, 21.116], [9.918, 2.353, 16.861], [2.501, 5.354, 13.069], [8.428, 3.832, 12.111], [2.18, 8.159, 13.002], [4.126, 0.784, 14.154], [4.034, 4.471, 13.363], [2.796, 6.74, 14.298], [3.874, 5.512, 17.522], [0.541, 2.033, 14.01], [4.608, 1.854, 16.386], [7.946, 0.268, 19.02], [0.164, 0.446, 13.317], [6.976, 6.165, 11.772], [6.2, 7.233, 14.358], [2.638, 1.125, 12.023], [10.495, 7.381, 14.186], [9.078, 10.453, 13.962], [10.659, 7.777, 18.278], [1.265, 6.646, 15.309], [8.063, 9.738, 15.344], [1.098, 4.857, 14.025]]}, "run_times": ["melt and quench of 2 cells with the learned potential PET-MAD, 64 runs (165 atoms): 2,270 to 5,485 s each on 4 vCPUs (AMD EPYC, Intel Xeon).", "r²SCAN relaxation, 128 runs (165 atoms): 124 to 843 s each on 16 vCPUs (AMD EPYC, Intel Xeon).", "HSE06 single point, 4 runs (165 atoms): 485 to 1,230 s each on 16 vCPUs (AMD EPYC, Intel Xeon)."]}